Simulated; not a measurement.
{"formula": "AgIrF6", "space_group": "R-3", "property": "altermagnetism and spin splitting", "method": {"name": "r²SCAN", "program": "dft", "known_error": "Its classing of a given order agreed with a second analysis for all 137 antiferromagnets in our tests, so it is as sure as the calculated order and structure."}, "notes": ["These values belong to the calculated collinear order, which may well not be the real one, and another order would have others.", "The values leave out spin–orbit coupling.", "The remaining notes are on the crystal's structure and ground state.", "The ground state's two gaps alone don't show whether spin–orbit coupling has inverted the bands.", "The magnetic orders were compared without spin–orbit coupling, which is strong on Ir, and can change which is lowest.", "r²SCAN can choose the wrong magnetic order, or give one to a crystal that really has none."], "caution": "The crystal's structure or ground state is in some doubt; see the notes after the results.", "structure": {"cell": {"a": 5.176, "c": 15.009}, "sites": [["Ag", "3a", 0, 0, 0], ["Ir", "3b", 0, 0, 0.5], ["F", "18f", 0.0232, 0.3099, 0.4263]], "relaxed_in": "r²SCAN", "starting_structure": "a calculated one, made by putting other elements into a structure from the Materials Project or the Crystallography Open Database and relaxing it with the learned potential PET-OMat"}, "values": {"is_altermagnet": false, "largest_spin_moment_within_a_sphere_μB": 0.8}, "ground_state": {"method": "r²SCAN", "program": "dft", "energy_above_hull_meV_per_atom": 0, "magnetic_order": "antiferromagnetic"}, "notes_on_the_results": {"notes": ["In the calculated order, spins are opposed in 2/3 of the Ir–Ir pairs at 5.18 Å and in 1/3 at 5.83 Å. The real crystal's pattern can be another.", "It isn't an altermagnet, since a translation takes one spin's atoms to the other's, which makes the two spins' bands the same at every k-point. None of the orders that were searched is one.", "The remaining notes are on the crystal's structure and ground state.", "In its magnetic order, a distortion strains the crystal by up to 1.6% and shifts atoms by up to 0.04 Å, which is averaged out in the structure that is given.", "Without a U, the gap in r²SCAN of a compound with moments on an open d shell can be several times too narrow."]}}